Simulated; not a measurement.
{"series": "on several surfaces: first SiH(NMe₂)₃ binds at X–H and loses NMe₂ as HNMe₂; and in this step the radical NH₂ takes a hydrogen from the grafted group's NMe₂", "what_changes": "the surface", "about": "These values are gathered from the members' own records, and the series may have further members that aren't given here. A pair of members is compared in the methods that have both. The methods disagree on it if two put it in opposite orders, each by more than any stated margin, and it's otherwise too close to tell if one is within that margin. Signs are counted likewise. A percentage is null where the mean size is within the margin. Agreement between methods doesn't show that they're right.", "quantities": [{"quantity": "the barrier from the lowest earlier minimum on the surface to the saddle, in eV", "methods_and_checks": ["Plane-wave PAW DFT on slabs in VASP 6.6.1, with no zero-point terms. A learned potential proposed the structures, r²SCAN+rVV10 converged them, and any other method is a single point on those. This sort of step hasn't been checked against measurements. Where 17 of our saddles' energies from the gas were set against experiments, mostly for small molecules on silicon and metals, r²SCAN+rVV10 was off by 0.38 eV on average (70% of their mean size), and too low in 16. On the same structures the error was 0.30 eV (55%) in rev-vdW-DF2, 0.28 eV (51%) in RPBE. These checks, and any counts of repeated searches, are from calculations in our DFT code, another code. On our DFT code's structures for 81 cases, VASP's barriers and energies differed from that code's by a mean 0.016 eV in r²SCAN+rVV10 (1.4% of their mean size), by 0.009 eV or less in HSE06-D3(BJ) and RPBE (under 1%), and by 0.031 eV in rev-vdW-DF2 (3%). In the 38 quickest of 64 cases that were repeated whole, r²SCAN+rVV10's values differed by a median 0.013 eV (1%). But three of those searches ended with another path or site, and had values up to fourfold, or 1.5 eV, apart. RPBE has no dispersion term, so can put a state that dispersion binds, as it does a large adsorbed molecule, far too high. The methods' agreement is therefore also counted without it. A value “on a cluster” is a hybrid's on the slab, corrected to the named method on a cluster that is cut from it, and so isn't independent of that hybrid's."], "members": [{"member": "α-cristobalite SiO₂(101) with 4.9 single silanols per nm²", "note": "Its own record lists a doubt. Its radical was aimed by rule, with no wider search. It takes a hydrogen bond from an OH neither at the path's start nor at its top saddle.", "r²SCAN+rVV10": 0.16, "CCSD(T) on a cluster": 0.51, "HSE06-D3(BJ)": 0.24, "rev-vdW-DF2": 0.02, "RPBE": 0.01, "ωB97M-V on a cluster": 0.44}, {"member": "β-Si₃N₄(0001) with 6.0 NH₂ and 6.0 NH per nm²", "note": "Its own record lists a doubt. Its radical was aimed by rule, with no wider search.", "r²SCAN+rVV10": 0.0, "CCSD(T) on a cluster": 0.13, "HSE06-D3(BJ)": 0.03, "rev-vdW-DF2": -0.03, "RPBE": -0.01, "ωB97M-V on a cluster": 0.1}], "agreement": {"margin": 0.03, "all methods but CCSD(T) on a cluster and RPBE and ωB97M-V on a cluster": {"on_each_member's_sign": {"agree": 0, "disagree": 0, "too_close_to_tell": 2}, "on_each_pair's_order": {"agree": 1, "disagree": 0}}, "all methods": {"on_each_member's_sign": {"agree": 0, "disagree": 0, "too_close_to_tell": 2}, "on_each_pair's_order": {"agree": 0, "disagree": 0, "too_close_to_tell": 1}}, "HSE06-D3(BJ) against r²SCAN+rVV10": {"on_each_member's_sign": {"agree": 1, "disagree": 0, "too_close_to_tell": 1}, "on_each_pair's_order": {"agree": 1, "disagree": 0}, "mean_difference": 0.055, "mean_absolute_difference_as_percent_of_the_mean_size": 68.7, "mean_absolute_difference_in_changes_between_members_as_percent_of_their_mean_size": 31.2}, "rev-vdW-DF2 against r²SCAN+rVV10": {"on_each_member's_sign": {"agree": 0, "disagree": 0, "too_close_to_tell": 2}, "on_each_pair's_order": {"agree": 1, "disagree": 0}, "mean_difference": -0.085, "mean_absolute_difference_as_percent_of_the_mean_size": 106.2, "mean_absolute_difference_in_changes_between_members_as_percent_of_their_mean_size": 68.8}, "CCSD(T) on a cluster against r²SCAN+rVV10": {"on_each_member's_sign": {"agree": 1, "disagree": 0, "too_close_to_tell": 1}, "on_each_pair's_order": {"agree": 1, "disagree": 0}, "mean_difference": 0.24, "mean_absolute_difference_as_percent_of_the_mean_size": 300.0, "mean_absolute_difference_in_changes_between_members_as_percent_of_their_mean_size": 137.5}, "RPBE against r²SCAN+rVV10": {"on_each_member's_sign": {"agree": 0, "disagree": 0, "too_close_to_tell": 2}, "on_each_pair's_order": {"agree": 0, "disagree": 0, "too_close_to_tell": 1}, "mean_difference": -0.08, "mean_absolute_difference_as_percent_of_the_mean_size": 100.0, "mean_absolute_difference_in_changes_between_members_as_percent_of_their_mean_size": 87.5}, "ωB97M-V on a cluster against r²SCAN+rVV10": {"on_each_member's_sign": {"agree": 1, "disagree": 0, "too_close_to_tell": 1}, "on_each_pair's_order": {"agree": 1, "disagree": 0}, "mean_difference": 0.19, "mean_absolute_difference_as_percent_of_the_mean_size": 237.5, "mean_absolute_difference_in_changes_between_members_as_percent_of_their_mean_size": 112.5}}}, {"quantity": "the largest rise on the whole way from the reactants to the products, any desorption included, in eV", "methods_and_checks": ["Plane-wave PAW DFT on slabs in VASP 6.6.1, with no zero-point terms. A learned potential proposed the structures, r²SCAN+rVV10 converged them, and any other method is a single point on those. This sort of step hasn't been checked against measurements. Where 17 of our saddles' energies from the gas were set against experiments, mostly for small molecules on silicon and metals, r²SCAN+rVV10 was off by 0.38 eV on average (70% of their mean size), and too low in 16. On the same structures the error was 0.30 eV (55%) in rev-vdW-DF2, 0.28 eV (51%) in RPBE. These checks, and any counts of repeated searches, are from calculations in our DFT code, another code. On our DFT code's structures for 81 cases, VASP's barriers and energies differed from that code's by a mean 0.016 eV in r²SCAN+rVV10 (1.4% of their mean size), by 0.009 eV or less in HSE06-D3(BJ) and RPBE (under 1%), and by 0.031 eV in rev-vdW-DF2 (3%). In the 38 quickest of 64 cases that were repeated whole, r²SCAN+rVV10's values differed by a median 0.013 eV (1%). But three of those searches ended with another path or site, and had values up to fourfold, or 1.5 eV, apart. RPBE has no dispersion term, so can put a state that dispersion binds, as it does a large adsorbed molecule, far too high. The methods' agreement is therefore also counted without it. A value “on a cluster” is a hybrid's on the slab, corrected to the named method on a cluster that is cut from it, and so isn't independent of that hybrid's."], "members": [{"member": "α-cristobalite SiO₂(101) with 4.9 single silanols per nm²", "note": "Its own record lists a doubt. Its radical was aimed by rule, with no wider search. It takes a hydrogen bond from an OH neither at the path's start nor at its top saddle.", "r²SCAN+rVV10": 0.17, "CCSD(T) on a cluster": 0.51, "HSE06-D3(BJ)": 0.24, "rev-vdW-DF2": 0.17, "RPBE": 0.01, "ωB97M-V on a cluster": 0.44}, {"member": "β-Si₃N₄(0001) with 6.0 NH₂ and 6.0 NH per nm²", "note": "Its own record lists a doubt. Its radical was aimed by rule, with no wider search.", "r²SCAN+rVV10": 0.2, "CCSD(T) on a cluster": 0.19, "HSE06-D3(BJ)": 0.19, "rev-vdW-DF2": 0.18, "RPBE": 0.01, "ωB97M-V on a cluster": 0.17}], "agreement": {"margin": 0.03, "all methods but CCSD(T) on a cluster and RPBE and ωB97M-V on a cluster": {"on_each_member's_sign": {"agree": 2, "disagree": 0}, "on_each_pair's_order": {"agree": 0, "disagree": 0, "too_close_to_tell": 1}}, "all methods": {"on_each_member's_sign": {"agree": 0, "disagree": 0, "too_close_to_tell": 2}, "on_each_pair's_order": {"agree": 0, "disagree": 0, "too_close_to_tell": 1}}, "HSE06-D3(BJ) against r²SCAN+rVV10": {"on_each_member's_sign": {"agree": 2, "disagree": 0}, "on_each_pair's_order": {"agree": 0, "disagree": 0, "too_close_to_tell": 1}, "mean_difference": 0.03, "mean_absolute_difference_as_percent_of_the_mean_size": 21.6, "mean_absolute_difference_in_changes_between_members_as_percent_of_their_mean_size": null}, "rev-vdW-DF2 against r²SCAN+rVV10": {"on_each_member's_sign": {"agree": 2, "disagree": 0}, "on_each_pair's_order": {"agree": 0, "disagree": 0, "too_close_to_tell": 1}, "mean_difference": -0.01, "mean_absolute_difference_as_percent_of_the_mean_size": 5.4, "mean_absolute_difference_in_changes_between_members_as_percent_of_their_mean_size": null}, "CCSD(T) on a cluster against r²SCAN+rVV10": {"on_each_member's_sign": {"agree": 2, "disagree": 0}, "on_each_pair's_order": {"agree": 0, "disagree": 0, "too_close_to_tell": 1}, "mean_difference": 0.165, "mean_absolute_difference_as_percent_of_the_mean_size": 94.6, "mean_absolute_difference_in_changes_between_members_as_percent_of_their_mean_size": null}, "RPBE against r²SCAN+rVV10": {"on_each_member's_sign": {"agree": 0, "disagree": 0, "too_close_to_tell": 2}, "on_each_pair's_order": {"agree": 0, "disagree": 0, "too_close_to_tell": 1}, "mean_difference": -0.175, "mean_absolute_difference_as_percent_of_the_mean_size": 94.6, "mean_absolute_difference_in_changes_between_members_as_percent_of_their_mean_size": null}, "ωB97M-V on a cluster against r²SCAN+rVV10": {"on_each_member's_sign": {"agree": 2, "disagree": 0}, "on_each_pair's_order": {"agree": 0, "disagree": 0, "too_close_to_tell": 1}, "mean_difference": 0.12, "mean_absolute_difference_as_percent_of_the_mean_size": 81.1, "mean_absolute_difference_in_changes_between_members_as_percent_of_their_mean_size": null}}}, {"quantity": "the saddle's energy from the gas, in eV", "methods_and_checks": ["Plane-wave PAW DFT on slabs in VASP 6.6.1, with no zero-point terms. A learned potential proposed the structures, r²SCAN+rVV10 converged them, and any other method is a single point on those. This sort of step hasn't been checked against measurements. Where 17 of our saddles' energies from the gas were set against experiments, mostly for small molecules on silicon and metals, r²SCAN+rVV10 was off by 0.38 eV on average (70% of their mean size), and too low in 16. On the same structures the error was 0.30 eV (55%) in rev-vdW-DF2, 0.28 eV (51%) in RPBE. These checks, and any counts of repeated searches, are from calculations in our DFT code, another code. On our DFT code's structures for 81 cases, VASP's barriers and energies differed from that code's by a mean 0.016 eV in r²SCAN+rVV10 (1.4% of their mean size), by 0.009 eV or less in HSE06-D3(BJ) and RPBE (under 1%), and by 0.031 eV in rev-vdW-DF2 (3%). In the 38 quickest of 64 cases that were repeated whole, r²SCAN+rVV10's values differed by a median 0.013 eV (1%). But three of those searches ended with another path or site, and had values up to fourfold, or 1.5 eV, apart. RPBE has no dispersion term, so can put a state that dispersion binds, as it does a large adsorbed molecule, far too high. The methods' agreement is therefore also counted without it. A value “on a cluster” is a hybrid's on the slab, corrected to the named method on a cluster that is cut from it, and so isn't independent of that hybrid's."], "members": [{"member": "α-cristobalite SiO₂(101) with 4.9 single silanols per nm²", "note": "Its own record lists a doubt. Its radical was aimed by rule, with no wider search. It takes a hydrogen bond from an OH neither at the path's start nor at its top saddle.", "r²SCAN+rVV10": -0.08, "CCSD(T) on a cluster": 0.29, "HSE06-D3(BJ)": 0.01, "rev-vdW-DF2": -0.25, "RPBE": -0.02, "ωB97M-V on a cluster": 0.22}, {"member": "β-Si₃N₄(0001) with 6.0 NH₂ and 6.0 NH per nm²", "note": "Its own record lists a doubt. Its radical was aimed by rule, with no wider search.", "r²SCAN+rVV10": -0.14, "CCSD(T) on a cluster": 0.19, "HSE06-D3(BJ)": -0.05, "rev-vdW-DF2": -0.3, "RPBE": -0.08, "ωB97M-V on a cluster": 0.13}], "agreement": {"margin": 0.03, "all methods but CCSD(T) on a cluster and RPBE and ωB97M-V on a cluster": {"on_each_member's_sign": {"agree": 1, "disagree": 0, "too_close_to_tell": 1}, "on_each_pair's_order": {"agree": 1, "disagree": 0}}, "all methods": {"on_each_member's_sign": {"agree": 0, "disagree": 2}, "on_each_pair's_order": {"agree": 1, "disagree": 0}}, "HSE06-D3(BJ) against r²SCAN+rVV10": {"on_each_member's_sign": {"agree": 1, "disagree": 0, "too_close_to_tell": 1}, "on_each_pair's_order": {"agree": 1, "disagree": 0}, "mean_difference": 0.09, "mean_absolute_difference_as_percent_of_the_mean_size": 81.8, "mean_absolute_difference_in_changes_between_members_as_percent_of_their_mean_size": 0.0}, "rev-vdW-DF2 against r²SCAN+rVV10": {"on_each_member's_sign": {"agree": 2, "disagree": 0}, "on_each_pair's_order": {"agree": 1, "disagree": 0}, "mean_difference": -0.165, "mean_absolute_difference_as_percent_of_the_mean_size": 150.0, "mean_absolute_difference_in_changes_between_members_as_percent_of_their_mean_size": 16.7}, "CCSD(T) on a cluster against r²SCAN+rVV10": {"on_each_member's_sign": {"agree": 0, "disagree": 2}, "on_each_pair's_order": {"agree": 1, "disagree": 0}, "mean_difference": 0.35, "mean_absolute_difference_as_percent_of_the_mean_size": 318.2, "mean_absolute_difference_in_changes_between_members_as_percent_of_their_mean_size": 66.7}, "RPBE against r²SCAN+rVV10": {"on_each_member's_sign": {"agree": 1, "disagree": 0, "too_close_to_tell": 1}, "on_each_pair's_order": {"agree": 1, "disagree": 0}, "mean_difference": 0.06, "mean_absolute_difference_as_percent_of_the_mean_size": 54.5, "mean_absolute_difference_in_changes_between_members_as_percent_of_their_mean_size": 0.0}, "ωB97M-V on a cluster against r²SCAN+rVV10": {"on_each_member's_sign": {"agree": 0, "disagree": 2}, "on_each_pair's_order": {"agree": 1, "disagree": 0}, "mean_difference": 0.285, "mean_absolute_difference_as_percent_of_the_mean_size": 259.1, "mean_absolute_difference_in_changes_between_members_as_percent_of_their_mean_size": 50.0}}}, {"quantity": "the adsorption energy, in eV", "methods_and_checks": ["Plane-wave PAW DFT on slabs in VASP 6.6.1, with no zero-point terms. A learned potential proposed the structures, r²SCAN+rVV10 converged them, and any other method is a single point on those. This sort of step hasn't been checked against measurements. Where 17 of our saddles' energies from the gas were set against experiments, mostly for small molecules on silicon and metals, r²SCAN+rVV10 was off by 0.38 eV on average (70% of their mean size), and too low in 16. On the same structures the error was 0.30 eV (55%) in rev-vdW-DF2, 0.28 eV (51%) in RPBE. These checks, and any counts of repeated searches, are from calculations in our DFT code, another code. On our DFT code's structures for 81 cases, VASP's barriers and energies differed from that code's by a mean 0.016 eV in r²SCAN+rVV10 (1.4% of their mean size), by 0.009 eV or less in HSE06-D3(BJ) and RPBE (under 1%), and by 0.031 eV in rev-vdW-DF2 (3%). In the 38 quickest of 64 cases that were repeated whole, r²SCAN+rVV10's values differed by a median 0.013 eV (1%). But three of those searches ended with another path or site, and had values up to fourfold, or 1.5 eV, apart. RPBE has no dispersion term, so can put a state that dispersion binds, as it does a large adsorbed molecule, far too high. The methods' agreement is therefore also counted without it. A value “on a cluster” is a hybrid's on the slab, corrected to the named method on a cluster that is cut from it, and so isn't independent of that hybrid's."], "members": [{"member": "α-cristobalite SiO₂(101) with 4.9 single silanols per nm²", "note": "Its own record lists a doubt. Its radical was aimed by rule, with no wider search. It takes a hydrogen bond from an OH neither at the path's start nor at its top saddle.", "r²SCAN+rVV10": -0.24, "CCSD(T) on a cluster": -0.22, "HSE06-D3(BJ)": -0.23, "rev-vdW-DF2": -0.27, "RPBE": -0.04, "ωB97M-V on a cluster": -0.22}, {"member": "β-Si₃N₄(0001) with 6.0 NH₂ and 6.0 NH per nm²", "note": "Its own record lists a doubt. Its radical was aimed by rule, with no wider search.", "r²SCAN+rVV10": -0.14, "CCSD(T) on a cluster": 0.06, "HSE06-D3(BJ)": -0.07, "rev-vdW-DF2": -0.27, "RPBE": -0.06, "ωB97M-V on a cluster": 0.03}], "agreement": {"margin": 0.03, "all methods but CCSD(T) on a cluster and RPBE and ωB97M-V on a cluster": {"on_each_member's_sign": {"agree": 2, "disagree": 0}, "on_each_pair's_order": {"agree": 0, "disagree": 0, "too_close_to_tell": 1}}, "all methods": {"on_each_member's_sign": {"agree": 1, "disagree": 1}, "on_each_pair's_order": {"agree": 0, "disagree": 0, "too_close_to_tell": 1}}, "HSE06-D3(BJ) against r²SCAN+rVV10": {"on_each_member's_sign": {"agree": 2, "disagree": 0}, "on_each_pair's_order": {"agree": 1, "disagree": 0}, "mean_difference": 0.04, "mean_absolute_difference_as_percent_of_the_mean_size": 21.1, "mean_absolute_difference_in_changes_between_members_as_percent_of_their_mean_size": 60.0}, "rev-vdW-DF2 against r²SCAN+rVV10": {"on_each_member's_sign": {"agree": 2, "disagree": 0}, "on_each_pair's_order": {"agree": 0, "disagree": 0, "too_close_to_tell": 1}, "mean_difference": -0.08, "mean_absolute_difference_as_percent_of_the_mean_size": 42.1, "mean_absolute_difference_in_changes_between_members_as_percent_of_their_mean_size": 100.0}, "CCSD(T) on a cluster against r²SCAN+rVV10": {"on_each_member's_sign": {"agree": 1, "disagree": 1}, "on_each_pair's_order": {"agree": 1, "disagree": 0}, "mean_difference": 0.11, "mean_absolute_difference_as_percent_of_the_mean_size": 57.9, "mean_absolute_difference_in_changes_between_members_as_percent_of_their_mean_size": 180.0}, "RPBE against r²SCAN+rVV10": {"on_each_member's_sign": {"agree": 2, "disagree": 0}, "on_each_pair's_order": {"agree": 0, "disagree": 0, "too_close_to_tell": 1}, "mean_difference": 0.14, "mean_absolute_difference_as_percent_of_the_mean_size": 73.7, "mean_absolute_difference_in_changes_between_members_as_percent_of_their_mean_size": 120.0}, "ωB97M-V on a cluster against r²SCAN+rVV10": {"on_each_member's_sign": {"agree": 1, "disagree": 0, "too_close_to_tell": 1}, "on_each_pair's_order": {"agree": 1, "disagree": 0}, "mean_difference": 0.095, "mean_absolute_difference_as_percent_of_the_mean_size": 50.0, "mean_absolute_difference_in_changes_between_members_as_percent_of_their_mean_size": 150.0}}}, {"quantity": "the reaction energy, in eV", "methods_and_checks": ["Plane-wave PAW DFT on slabs in VASP 6.6.1, with no zero-point terms. A learned potential proposed the structures, r²SCAN+rVV10 converged them, and any other method is a single point on those. This sort of step hasn't been checked against measurements. Where 17 of our saddles' energies from the gas were set against experiments, mostly for small molecules on silicon and metals, r²SCAN+rVV10 was off by 0.38 eV on average (70% of their mean size), and too low in 16. On the same structures the error was 0.30 eV (55%) in rev-vdW-DF2, 0.28 eV (51%) in RPBE. These checks, and any counts of repeated searches, are from calculations in our DFT code, another code. On our DFT code's structures for 81 cases, VASP's barriers and energies differed from that code's by a mean 0.016 eV in r²SCAN+rVV10 (1.4% of their mean size), by 0.009 eV or less in HSE06-D3(BJ) and RPBE (under 1%), and by 0.031 eV in rev-vdW-DF2 (3%). In the 38 quickest of 64 cases that were repeated whole, r²SCAN+rVV10's values differed by a median 0.013 eV (1%). But three of those searches ended with another path or site, and had values up to fourfold, or 1.5 eV, apart. RPBE has no dispersion term, so can put a state that dispersion binds, as it does a large adsorbed molecule, far too high. The methods' agreement is therefore also counted without it. A value “on a cluster” is a hybrid's on the slab, corrected to the named method on a cluster that is cut from it, and so isn't independent of that hybrid's."], "members": [{"member": "α-cristobalite SiO₂(101) with 4.9 single silanols per nm²", "note": "Its own record lists a doubt. Its radical was aimed by rule, with no wider search. It takes a hydrogen bond from an OH neither at the path's start nor at its top saddle.", "r²SCAN+rVV10": -0.69, "CCSD(T) on a cluster": -0.63, "HSE06-D3(BJ)": -0.7, "rev-vdW-DF2": -0.78, "RPBE": -0.75, "ωB97M-V on a cluster": -0.69}, {"member": "β-Si₃N₄(0001) with 6.0 NH₂ and 6.0 NH per nm²", "note": "Its own record lists a doubt. Its radical was aimed by rule, with no wider search.", "r²SCAN+rVV10": -0.75, "CCSD(T) on a cluster": -0.69, "HSE06-D3(BJ)": -0.76, "rev-vdW-DF2": -0.84, "RPBE": -0.8, "ωB97M-V on a cluster": -0.75}], "agreement": {"margin": 0.03, "all methods but CCSD(T) on a cluster and RPBE and ωB97M-V on a cluster": {"on_each_member's_sign": {"agree": 2, "disagree": 0}, "on_each_pair's_order": {"agree": 1, "disagree": 0}}, "all methods": {"on_each_member's_sign": {"agree": 2, "disagree": 0}, "on_each_pair's_order": {"agree": 1, "disagree": 0}}, "HSE06-D3(BJ) against r²SCAN+rVV10": {"on_each_member's_sign": {"agree": 2, "disagree": 0}, "on_each_pair's_order": {"agree": 1, "disagree": 0}, "mean_difference": -0.01, "mean_absolute_difference_as_percent_of_the_mean_size": 1.4, "mean_absolute_difference_in_changes_between_members_as_percent_of_their_mean_size": 0.0}, "rev-vdW-DF2 against r²SCAN+rVV10": {"on_each_member's_sign": {"agree": 2, "disagree": 0}, "on_each_pair's_order": {"agree": 1, "disagree": 0}, "mean_difference": -0.09, "mean_absolute_difference_as_percent_of_the_mean_size": 12.5, "mean_absolute_difference_in_changes_between_members_as_percent_of_their_mean_size": 0.0}, "CCSD(T) on a cluster against r²SCAN+rVV10": {"on_each_member's_sign": {"agree": 2, "disagree": 0}, "on_each_pair's_order": {"agree": 1, "disagree": 0}, "mean_difference": 0.06, "mean_absolute_difference_as_percent_of_the_mean_size": 8.3, "mean_absolute_difference_in_changes_between_members_as_percent_of_their_mean_size": 0.0}, "RPBE against r²SCAN+rVV10": {"on_each_member's_sign": {"agree": 2, "disagree": 0}, "on_each_pair's_order": {"agree": 1, "disagree": 0}, "mean_difference": -0.055, "mean_absolute_difference_as_percent_of_the_mean_size": 7.6, "mean_absolute_difference_in_changes_between_members_as_percent_of_their_mean_size": 16.7}, "ωB97M-V on a cluster against r²SCAN+rVV10": {"on_each_member's_sign": {"agree": 2, "disagree": 0}, "on_each_pair's_order": {"agree": 1, "disagree": 0}, "mean_difference": 0.0, "mean_absolute_difference_as_percent_of_the_mean_size": 0.0, "mean_absolute_difference_in_changes_between_members_as_percent_of_their_mean_size": 0.0}}}]}